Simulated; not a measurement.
{"formula": "LaPd2Sn2", "space_group": "P2_1/m", "property": "electric field gradients and quadrupole couplings", "method": {"name": "r²SCAN", "program": "our DFT code", "known_error": "In our tests on 74 crystals, 83 quadrupole couplings of various elements lay typically 10% from the measured ones, and within 25% four times in five, though small ones can be far off."}, "notes": ["The gradients are for atoms at rest. Vzz is the tensor's principal value of largest size. A coupling is the size of eQVzz/h, for the isotope's tabulated quadrupole moment Q (Stone, IAEA, INDC(NDS)-0833, 2021). A site's number counts its element's sites in the structure's order.", "Spin–orbit coupling is left out, which can move the gradients at and beside Sn. In our tests it moved some heavy elements' by next to nothing, and Bi's in Bi₂Se₃ by over half."], "caution": "Some of these results are doubtful; see the notes after them.", "structure": {"cell": {"a": 4.653, "b": 4.635, "c": 10.566, "beta": 91.2}, "sites": [["La", "2e", 0.2397, 0.25, 0.244], ["Pd", "2e", 0.2564, 0.25, 0.6287], ["Pd", "2e", 0.7867, 0.25, 0.0009], ["Sn", "2e", 0.2778, 0.25, 0.877], ["Sn", "2e", 0.7506, 0.25, 0.5002]], "relaxed_in": "r²SCAN", "starting_structure": "a calculated one from the Alexandria database"}, "values": {"sites": {"La": {"Vzz_1e21_V_per_m2": 3.11, "asymmetry": 0.16, "Vzz_axis": "at 61° to its shortest bond (to Pd)", "isotope": "139La", "quadrupole_coupling_size_MHz": 15.5, "highest_NQR_line_MHz": 3.31}, "Pd1": {"Vzz_1e21_V_per_m2": 0.3, "asymmetry": 0.25, "isotope": "105Pd", "quadrupole_coupling_size_MHz": 4.82, "highest_NQR_line_MHz": 1.43}, "Pd2": {"Vzz_1e21_V_per_m2": 2.14, "asymmetry": 0.76, "isotope": "105Pd", "quadrupole_coupling_size_MHz": 34.2, "highest_NQR_line_MHz": 9.41}, "Sn1": {"Vzz_1e21_V_per_m2": 3.32, "asymmetry": 0.52}, "Sn2": {"Vzz_1e21_V_per_m2": -13.8, "asymmetry": 0.05}}}, "ground_state": {"method": "r²SCAN", "program": "our DFT code", "energy_above_hull_meV_per_atom": 0, "magnetic_order": "none"}, "notes_on_the_results": {"notes": ["The gradient at Pd1 and Pd2 is what is left of large parts that cancel. In our repeats of gradients over 0.3 × 10²¹ V/m² that passed our other checks, our DFT code's and VASP's sizes differed by over a quarter at 3 of 36 sites of Pd and 12 of 55 of Pt.", "At Pd1, Pd2, Sn1 and Sn2, a coarser mesh of k-points may change the gradient by up to a quarter, or by 0.04 × 10²¹ V/m² where it is small."]}, "run_times": {"this_property": ["Our DFT code, r²SCAN single point with electric field gradients, 2 runs (10 atoms): 22 s (800 k-points) and 48 s (1,728 k-points) on 16 vCPUs (AMD EPYC)."]}}